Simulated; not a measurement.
{"formula": "Ca5Sn3O", "space_group": "I4/mcm", "property": "plasma frequency and Fermi velocity", "method": {"name": "r²SCAN", "program": "The DFT code and BoltzTraP2 26.3.1", "known_error": "In our tests on 28 metals, its plasma frequencies missed the measured ones by 13% in the median and were mostly too high, most of all in the magnets Fe and FeSn, at 1.7 and 2.6 times the measured."}, "notes": ["BoltzTraP2 interpolated the bands from 50 irreducible k-points. The sums over the Fermi surface are at 300 K, without spin–orbit coupling. The plasma frequency is Drude's, unscreened. All electrons are taken to have one mean free path λ, which isn't calculated. Correlations that make electrons heavier are left out.", "These are the figures of the magnetic order that is given, and can change much with that order."], "caution": "The crystal's structure or ground state is in some doubt; see the notes after the results.", "values": {"plasma_frequency_eV": 1.99, "rms_fermi_velocity_1e5_m_per_s": 3.1, "resistivity_times_mean_free_path_1e-16_ohm_m2": 42.1, "lowest_plasma_frequency_eV": 1.67, "highest_plasma_frequency_eV": 2.52, "resistivity_times_mean_free_path_along_best_axis_1e-16_ohm_m2": 27.4, "resistivity_times_mean_free_path_along_worst_axis_1e-16_ohm_m2": 57.6, "spin_polarisation_of_current_percent": -15}, "structure": {"cell": {"a": 8.209, "c": 15.018}, "sites": [["Ca", "4c", 0, 0, 0], ["Ca", "16l", 0.1506, 0.6506, 0.1607], ["Sn", "4a", 0, 0, 0.25], ["Sn", "8h", 0.3753, 0.8753, 0], ["O", "4b", 0, 0.5, 0.25]], "relaxed_in": "r²SCAN", "starting_structure": "a calculated one from the Alexandria database"}, "ground_state": {"method": "r²SCAN", "program": "dft", "energy_above_hull_meV_per_atom": 85, "magnetic_order": "ferromagnetic", "kind_of_order_is_decided_in_this_method": false}, "notes_on_the_results": {"notes": ["The plasma frequency is 1.67 eV in the ab plane and 2.52 along c, with a root mean square of 1.99.", "The resistivity times λ is 57.6 × 10⁻¹⁶ Ω m² in the ab plane and 27.4 along c, with a harmonic mean of 42.1.", "The mean plasma frequency is 1.30 eV for the majority spin and 1.51 eV for the minority spin, which add in squares. In these sums the two spins have 0.30 and 0.15 states per eV and atom, with root-mean-square velocities of 2.48 and 4.06 × 10⁵ m/s. With one relaxation time, the current's spin polarisation is 15%, in favour of the minority spin.", "The remaining notes are on the crystal's structure and ground state.", "The magnetic order is undecided, since the lowest states are too close to rank with confidence. DFT often gives a metal weak moments that the real one lacks, so this one's may not be real."]}, "run_times": {"this_property": ["r²SCAN single point with band energies, 3 runs (18 atoms, 200 k-points, spin-polarised): from 31 s (bands at 20 k-points) to 2.0 min (bands at 320 k-points) on 16 vCPUs (AMD EPYC), summing to 3.2 min.", "BoltzTraP2, band interpolation and Boltzmann transport, 2 runs (18 atoms, 14 bands): 3 s (20 irreducible k-points) and 3 s (50 irreducible k-points) on 4 vCPUs (Intel Xeon).", "Together these used 52 vCPU-minutes."]}}